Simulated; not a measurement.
{"formula": "MgBeSi2P4", "space_group": "I-4", "property": "self-trapping of a carrier as a small polaron", "of": {"carrier": "hole"}, "method": {"name": "r²SCAN supercell at one k-point, searched from several distortions in PBEsol, with the carrier's self-interaction avoided by taking its energy from an orbital of the distorted, neutral cell and its forces from a run with a twentieth of it, and corrected for the cell's size", "program": "VASP 6.6.1, with our DFT code for the permittivities, and pydefect 0.10.1 for the correction", "known_error": "In 34 cases in oxides and halides, of which only three were free holes, it agreed with measurement on whether a carrier traps itself."}, "notes": ["A starting distortion around a single atom was calculated for P, and for no other element.", "Only a few of the crystal's bonds and sites were distorted, so a trap elsewhere isn't ruled out.", "The remaining notes are on the crystal's structure and ground state.", "The gap in r²SCAN is typically 20 to 30% too narrow, by our tests."], "values": {"trapping_energy_eV": 0.0}, "structure": {"cell": {"a": 5.368, "c": 10.417}, "sites": [["Mg", "2a", 0, 0, 0], ["Be", "2c", 0, 0.5, 0.25], ["Si", "2b", 0, 0, 0.5], ["Si", "2d", 0, 0.5, 0.75], ["P", "8g", 0.2288, 0.2354, 0.3657]], "relaxed_in": "r²SCAN", "starting_structure": "a calculated one from the Open Quantum Materials Database"}, "ground_state": {"method": "r²SCAN", "program": "our DFT code", "energy_above_hull_meV_per_atom": 54, "magnetic_order": "none"}, "notes_on_the_results": {"notes": ["The supercell has 48 atoms, and its images lie 10.0 Å apart. In that cell, at one mean-value k-point, away from Γ, VASP relaxed one starting distortion with PBEsol, and then with r²SCAN the lowest that stayed localised. In r²SCAN, at that k-point, the undistorted cell's highest filled orbital is 88% on P and 5% on Si, counting only what lies within spheres about the atoms.", "No self-trapped hole was found. Held on a pair of P that were 3.53 Å apart, it costs 0.26 eV more than a free hole at the valence-band top, and is on the verge of spreading out. So the trapping energy is given as 0. A large polaron, wider than the cell, isn't ruled out."]}, "run_times": {"this_property": ["Our DFT code, r²SCAN single point (8 atoms, 75 k-points): 4 s on 4 vCPUs (Intel Xeon 6975P-C).", "Our DFT code, r²SCAN DFPT Γ-point phonons, permittivity and Born charges with their ground state (8 atoms, 5×5×5 k-mesh, further k-points of its own for the field's response): 52 s on 4 vCPUs (Intel Xeon 6975P-C).", "pydefect, finite-size charge corrections, 2 runs: 2 to 4 s each on 4 vCPUs (AMD EPYC)."]}}